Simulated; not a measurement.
{"formula": "SrSnO3", "space_group": "Pnma", "property": "point defect", "of": {"defect": "Cl on O's site", "site": ["O", "4c", 0.4865, 0.25, 0.5673]}, "method": {"name": "r²SCAN supercell at one k-point, searched from several starting structures in PBEsol, relaxed in VASP, given its energies by single points in our DFT code, corrected for its size, and set against HSE06's band edges", "program": "VASP 6.6.1 for the supercells' structures, with our DFT code for their energies, our DFT code for the band edges and the permittivity, and pydefect 0.10.1 for the correction", "known_error": "Twenty donors' levels were 0.15 eV from measured ones on average, but the seven deeper than 0.1 eV were 0.4 off and the worst 1.4; formation energies were 0.5 eV off for Schottky and Frenkel pairs, nearly all in halides, and a like calculation of neutral oxygen vacancies was 0.8 eV off. All those tests but the oxygen vacancies' had VASP's energies for the supercells, and not our DFT code's. The cells weren't relaxed again in our DFT code, which would usually change the energies only slightly."}, "notes": ["Charges from +1 to −1 were calculated, in a supercell of 80 atoms whose images lie 11.4 Å apart. There, at one mean-value k-point, away from Γ, VASP relaxed nine defect structures with PBEsol, and then, with r²SCAN, the best at each charge that the defect held. A relaxation stops, often at its first step in the second functional, once it is predicted to gain under 4 meV more in the first or 8 meV in the second, and that gain is counted. One that runs out of steps may have up to 50 meV left. The size correction (after Kumagai and Oba) uses a static permittivity of 14.5 to 17.0 by axis. Of two sites it is on the one that is lowest at a charge of +1, by 0.04 eV in PBEsol. Its other charges were started only there, and on another site its levels may differ.", "The remaining notes are on the crystal's structure and ground state.", "The gap in r²SCAN is typically 20 to 30% too narrow, by our tests."], "caution": "Some of these results are doubtful; see the notes after them.", "structure": {"cell": {"a": 5.73, "b": 8.087, "c": 5.721}, "sites": [["Sr", "4c", 0.0268, 0.25, 0.4944], ["Sn", "4a", 0, 0, 0], ["O", "4c", 0.4865, 0.25, 0.5673], ["O", "8d", 0.2178, 0.5354, 0.7174]], "relaxed_in": "r²SCAN", "starting_structure": "a measured one from the Crystallography Open Database"}, "values": {"host_band_gap_eV": 3.53, "stable_charges": [1, 0], "further_charges_may_be_stable": true, "transition_levels": [{"charges": "+1/0", "above_valence_band_eV": 3.51, "below_conduction_band_eV": 0.02, "kind": "shallow donor"}], "formation_energy_with_fermi_level_at_valence_band_top_eV": {"+1": -0.29, "0": 3.23}, "formation_energy_with_fermi_level_in_mid_gap_eV": 1.48, "growth_for_these_energies": {"favours_the_defect": "most", "chemical_potentials_from_elements_at_0_K_eV": {"Cl": -2.28, "O": -2.8}, "in_equilibrium_with": ["elemental Sn", "solid SrCl₂ from the Materials Project", "solid SnO₂ from the Materials Project"]}}, "ground_state": {"method": "r²SCAN", "program": "our DFT code", "energy_above_hull_meV_per_atom": 0, "magnetic_order": "none"}, "notes_on_the_results": {"notes": ["Aligned by the mean electrostatic potential, HSE06's valence-band top lies 0.82 eV below r²SCAN's, and its conduction-band bottom 0.07 eV above r²SCAN's, whose gap is 2.65 eV with the supercell's settings. These values leave out spin–orbit coupling, which hardly changes the ground state's gap. Unless it is said below, a deep level stays put while those edges move, so its depth changes by that edge's shift.", "The formation energies and levels are from single points in our DFT code with r²SCAN, at the same k-point, on the structures that VASP relaxed: the perfect cell's and the defect's at a charge of +1. The elements' energies are our DFT code's too, as the chemical potentials are. The structures, the spins, the orbitals that decide which states count and the band masses are VASP's. So are r²SCAN's own gap and band edges above.", "The level (+1/0) is shallow: no deeper state of its electron was found by a search that began in PBEsol, and a hydrogen-like model with a calculated band mass of 0.36 free-electron masses binds it by roughly 0.02 eV.", "At a charge of +1, it has 2 Sn at 2.40 Å and 4 Sr at 2.68 to 3.42 Å, where O had 2 Sn at 2.06 Å and 4 Sr at 2.52 to 3.22 Å.", "At a charge of −1 the extra electrons spread widely from each of the search's usual starting structures that settled in PBEsol, whose conduction band lies too low. So four distorted starting structures were relaxed again at a k-point where that band lies 0.76 eV higher. None gave a settled structure with those electrons localised in the gap. A DX centre isn't ruled out.", "Cl₂ and O₂ are taken as no richer than at 1000 K and 1 bar, and all else is at 0 K. With the Fermi level less than 0.29 eV above the valence-band top its energy is below zero, so it would form until it had pushed the Fermi level back.", "Only the nearest neighbours are listed, so longer bonds may be left out. HSE06 often makes so wide a gap too narrow, by a few tenths of an eV or, in the widest, by over 2 eV, so levels may lie further from one edge or both than is given, and one just inside the true gap may be missed. The edges' error also passes into the formation energies of charged states, and of those with a shallow or localised carrier."]}, "run_times": {"this_property": ["Our DFT code, r²SCAN single point, 3 runs: from 25 s (20 atoms, 36 k-points) to 33 s (80 atoms, 1 k-point, charged cell) on 4 vCPUs (Intel Xeon), summing to 85 s.", "Our DFT code, HSE06 single point (20 atoms, 32 k-points): 49 s on 16 vCPUs (AMD EPYC).", "Our DFT code, r²SCAN single point with band energies (20 atoms, 64 k-points, bands at 4 k-points): 11 s on 16 vCPUs (AMD EPYC).", "Our DFT code, r²SCAN DFPT Γ-point phonons, permittivity and Born charges with their ground state (20 atoms, 72 k-points, further k-points of its own for the field's response): 73 s on 16 vCPUs (Intel Xeon).", "pydefect, finite-size charge corrections, 9 runs: 2 s each on 4 vCPUs, summing to 18 s.", "Its runs, timed or not, include those on the perfect crystal, and any on an element, but not those behind its hull of competing phases."]}}